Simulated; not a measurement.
{"material": "amorphous SiO₂/largely crystalline HfO₂ with an oxide layer of Ca", "family": "dipole layers between amorphous silica and largely crystalline hafnia", "design": {"dopant": "Ca", "codopant": null, "share": 50}, "added_cations_1e14_per_cm2": {"Ca": 7.26}, "method": "Learned potentials made this structure. NEP89 quenched the two films, and PET-MAD relaxed them, and then, with every mass set to 25 u, melted the middle of the stack at 5000 K, held it at 3200 K for 4.5 ps, cooled it to 1400 K in 9 ps and then to 100 K, and relaxed it. r²SCAN at 500 eV (PAW, Γ point, dipole correction) then relaxed it for up to 12 steps, towards 0.12 eV/Å. Atoms tagged 0 stayed where the potentials put them, and those tagged 2 moved as one body. The undoped stacks' and crystalline oxides' values were calculated beforehand in the DFT code, with the same PAW files. A threshold shift is the vacuum step of a blank, which is the same stack with a layer of HfO₂, less this stack's.", "check_against_measurements": "This method missed its check: for six elements, differences between mean shifts were 0.32 V off, where 0.25 was allowed and predicting no change gives 0.44. That supports a large change's direction, and not its size. The other quantities are unchecked. No measured shift was compared for Ca.", "limits": "There is no silicon channel, gate metal or fixed charge, and the layer was put at the interface by hand. The potentials have no explicit long-range electrostatics. PET-MAD's energies favour large dipoles more than r²SCAN's do, so it probably exaggerates differences between layers. The slab's free faces can set its gap. The melt's height is fixed by an assumed volume for each oxide, which the added thickness mostly repeats.", "note": "This is one small glass. Its step scatters from glass to glass by 0.6 to 1.2 V, depending on the layer, so only the mean of many is a prediction. A state's shares are as the DFT code divides it among the atoms, and another division would give other shares.", "zero_of_the_shifts": "The blank only adds HfO₂ to HfO₂, which should shift nothing, yet its vacuum step lies 0.26 ± 0.05 V from that of the stack with no layer, for an unknown cause. So the zero of these shifts is unsure by about that much, and those from the blank were mostly more negative than the measured ones.", "threshold_shift_of_all_cells_V": {"mean": -0.842, "standard_error": 0.079, "cells": 128, "mean_from_the_stack_with_no_layer": -0.578}, "r2SCAN": {"vacuum_step_hafnia_less_silica_eV": -1.056, "slab_gap_eV": 4.316, "highest_filled_state_shares": {"O": 0.93, "Si": 0.04, "Hf": 0.0, "Ca": 0.03}, "lowest_empty_state_shares": {"O": 0.39, "Si": 0.0, "Hf": 0.61, "Ca": 0.0}, "threshold_shift_V": -0.21, "largest_force_left_eV_per_angstrom": 0.499, "dopants": {"Ca": {"effective_coordination_number": 4.71, "oxygen_bond_angstrom": 2.322, "share_of_its_oxygens_on_Si": 0.55, "share_of_its_oxygens_on_Hf": 0.58}}, "Si_O_Si_bridges": 41, "oxygens_on_one_Si": 14, "O_O_bonds": 0}, "structure_from_the_learned_potentials": {"cell_angstrom": [10.5, 10.5, 29.0], "elements": "O O Si O O O O O O Si Si O Si Si Si O O O Si O O O Si O O O Si Si O O Si O O O Si O Si O O Si O O O O O Si O Si O Si Si O O Si Si Si O O O O O Si O O O O Si Si O O O O Hf O O Hf Hf O O Hf O O O Hf O O O O O O O O O Hf O O O Hf Hf O O Hf O Hf O O Hf O Hf O Hf O O O Hf O Hf Hf O O O O O Hf Hf O Hf Hf Hf Hf O O O O O O Hf O O O O Hf O O O Ca Ca Ca O Ca Ca O O O Ca Ca O O O Ca", "tags": "0111101110000010111110111110000101101110001000100110001101101110110101012112212111112221121122221122211112222121211112222211211211111122112222221111111111111111", "positions_angstrom": [[4.499, 5.243, 8.262], [1.92, 2.569, 9.995], [8.604, 2.819, 14.971], [5.286, 3.971, 15.898], [3.405, 1.864, 14.238], [5.368, 9.921, 8.092], [10.28, 3.42, 12.41], [8.706, 10.452, 9.923], [7.105, 6.927, 11.004], [0.792, 3.009, 8.912], [7.914, 2.068, 6.638], [8.447, 5.785, 8.771], [2.76, 0.124, 5.898], [0.438, 2.083, 6.127], [7.715, 5.629, 10.22], [2.792, 8.955, 5.484], [4.882, 8.402, 15.339], [5.069, 0.047, 13.592], [1.778, 9.131, 14.578], [8.694, 5.005, 11.332], [2.58, 9.886, 13.288], [0.823, 3.657, 5.743], [5.621, 9.055, 14.091], [6.155, 0.923, 10.133], [8.115, 2.17, 11.348], [10.443, 0.919, 11.53], [3.042, 2.885, 11.149], [3.788, 9.513, 8.285], [1.086, 4.467, 8.193], [6.609, 2.054, 5.633], [2.963, 7.455, 6.315], [6.49, 4.624, 9.903], [4.731, 3.863, 6.008], [8.1, 3.726, 13.684], [4.899, 4.959, 9.814], [4.02, 1.155, 5.479], [5.736, 6.724, 11.952], [10.332, 8.79, 11.652], [8.014, 10.241, 12.156], [8.201, 5.135, 7.314], [9.337, 1.757, 5.885], [6.716, 5.608, 6.745], [2.694, 3.766, 12.398], [8.079, 3.522, 7.342], [2.84, 0.066, 7.517], [6.01, 0.874, 8.507], [4.264, 3.566, 10.334], [5.057, 2.26, 6.165], [9.622, 5.495, 6.544], [9.734, 2.396, 11.262], [7.56, 0.717, 10.859], [3.342, 8.028, 7.792], [1.396, 0.926, 5.437], [5.08, 5.308, 6.732], [3.627, 0.681, 13.198], [9.201, 4.637, 12.811], [7.493, 1.018, 7.828], [3.419, 1.309, 11.696], [5.787, 5.62, 13.093], [1.676, 6.366, 6.332], [5.63, 8.18, 12.715], [7.349, 0.197, 15.776], [9.938, 2.985, 9.778], [4.261, 6.503, 5.934], [3.469, 9.554, 9.831], [9.806, 5.812, 13.67], [0.707, 5.04, 6.681], [9.467, 10.045, 11.33], [0.707, 1.94, 7.709], [4.629, 6.25, 10.797], [5.08, 1.998, 7.778], [8.853, 3.864, 16.155], [9.051, 4.715, 22.024], [7.039, 2.842, 18.362], [5.44, 7.604, 19.594], [3.799, 2.128, 23.129], [7.299, 2.129, 23.131], [9.997, 2.011, 14.766], [5.548, 6.077, 23.504], [2.101, 3.796, 17.764], [3.733, 7.748, 17.74], [5.413, 10.347, 19.738], [8.783, 10.479, 16.525], [0.362, 0.64, 16.022], [0.295, 8.851, 21.748], [9.052, 3.273, 23.553], [3.799, 8.85, 21.745], [3.735, 5.15, 17.83], [5.488, 5.03, 19.859], [3.803, 6.129, 21.546], [9.039, 4.941, 19.916], [9.124, 7.666, 15.957], [7.293, 8.849, 21.746], [9.044, 9.963, 22.031], [7.297, 6.131, 21.546], [9.044, 0.829, 23.503], [7.255, 8.438, 18.084], [0.385, 6.23, 19.42], [5.547, 9.967, 22.034], [7.304, 3.6, 21.737], [2.048, 3.27, 23.547], [0.255, 0.886, 19.491], [4.157, 2.557, 18.185], [5.571, 4.078, 17.818], [2.032, 10.17, 19.896], [0.299, 6.131, 21.544], [5.552, 4.717, 22.022], [5.548, 0.832, 23.51], [0.296, 7.374, 23.134], [9.179, 10.173, 19.912], [3.798, 7.375, 23.134], [1.635, 2.093, 16.58], [9.043, 8.519, 23.558], [2.065, 7.516, 19.736], [9.245, 8.59, 17.609], [2.09, 4.945, 19.828], [7.246, 6.637, 19.467], [0.297, 2.127, 23.128], [2.047, 6.075, 23.5], [3.801, 3.599, 21.736], [2.047, 0.828, 23.501], [0.295, 0.88, 21.544], [9.165, 7.384, 19.322], [5.331, 9.058, 18.08], [7.294, 7.374, 23.135], [0.631, 7.5, 17.687], [8.756, 3.896, 18.173], [2.047, 9.962, 22.029], [2.086, 8.862, 18.212], [3.782, 6.34, 19.463], [2.046, 4.689, 15.908], [9.575, 2.112, 18.546], [0.238, 9.727, 14.475], [0.387, 10.103, 17.831], [3.805, 0.88, 21.546], [2.047, 8.518, 23.556], [3.591, 1.123, 19.487], [1.859, 2.21, 19.314], [7.295, 0.88, 21.547], [0.299, 3.6, 21.734], [5.544, 8.522, 23.563], [2.051, 4.714, 22.022], [9.048, 6.077, 23.502], [5.55, 3.275, 23.549], [6.14, 0.165, 16.86], [7.429, 0.858, 19.203], [4.001, 1.244, 16.253], [9.125, 8.148, 13.758], [0.261, 4.773, 17.949], [1.876, 9.906, 11.046], [0.219, 6.063, 15.811], [1.899, 7.561, 14.735], [7.385, 1.713, 15.115], [2.186, 9.985, 15.919], [5.6, 3.607, 13.78], [3.737, 6.357, 15.672], [3.621, 10.318, 17.959], [7.147, 9.518, 14.636], [7.226, 5.436, 17.893], [1.583, 3.29, 14.217]]}, "structure_after_r2SCAN": {"cell_angstrom": [10.5, 10.5, 29.0], "elements": "O O Si O O O O O O Si Si O Si Si Si O O O Si O O O Si O O O Si Si O O Si O O O Si O Si O O Si O O O O O Si O Si O Si Si O O Si Si Si O O O O O Si O O O O Si Si O O O O Hf O O Hf Hf O O Hf O O O Hf O O O O O O O O O Hf O O O Hf Hf O O Hf O Hf O O Hf O Hf O Hf O O O Hf O Hf Hf O O O O O Hf Hf O Hf Hf Hf Hf O O O O O O Hf O O O O Hf O O O Ca Ca Ca O Ca Ca O O O Ca Ca O O O Ca", "tags": "0111101110000010111110111110000101101110001000100110001101101110110101012112212111112221121122221122211112222121211112222211211211111122112222221111111111111111", "positions_angstrom": [[4.499, 5.243, 8.262], [1.866, 2.719, 10.09], [8.312, 2.834, 14.838], [4.895, 4.21, 15.687], [2.31, 1.46, 14.241], [5.368, 9.921, 8.092], [10.137, 3.486, 12.314], [8.618, 10.441, 9.929], [6.975, 7.156, 10.708], [0.792, 3.009, 8.912], [7.914, 2.068, 6.638], [8.447, 5.785, 8.771], [2.76, 0.124, 5.898], [0.438, 2.083, 6.127], [7.629, 5.76, 10.16], [2.792, 8.955, 5.484], [4.522, 8.221, 14.983], [4.57, 0.154, 13.771], [1.425, 8.978, 14.455], [8.59, 5.211, 11.31], [2.291, 9.587, 13.116], [0.823, 3.657, 5.743], [5.262, 9.116, 13.928], [6.085, 0.931, 10.135], [8.054, 2.187, 11.283], [10.379, 0.903, 11.508], [3.045, 2.859, 11.216], [3.788, 9.513, 8.285], [1.086, 4.467, 8.193], [6.609, 2.054, 5.633], [2.963, 7.455, 6.315], [6.445, 4.686, 9.927], [4.731, 3.863, 6.008], [7.874, 3.756, 13.532], [4.852, 4.96, 9.822], [4.02, 1.155, 5.479], [5.684, 6.986, 11.761], [10.161, 8.715, 11.572], [7.936, 10.278, 12.173], [8.201, 5.135, 7.314], [9.337, 1.757, 5.885], [6.716, 5.608, 6.745], [2.939, 3.703, 12.56], [8.079, 3.522, 7.342], [2.84, 0.066, 7.517], [6.01, 0.874, 8.507], [4.252, 3.552, 10.368], [5.057, 2.26, 6.165], [9.622, 5.495, 6.544], [9.67, 2.379, 11.204], [7.491, 0.723, 10.857], [3.342, 8.028, 7.792], [1.396, 0.926, 5.437], [5.08, 5.308, 6.732], [3.092, 0.546, 13.18], [9.016, 4.674, 12.744], [7.493, 1.018, 7.828], [3.184, 1.249, 11.707], [6.072, 6.007, 12.955], [1.676, 6.366, 6.332], [5.38, 8.474, 12.409], [7.01, 0.262, 15.631], [9.902, 2.953, 9.719], [4.261, 6.503, 5.934], [3.464, 9.544, 9.827], [9.63, 5.785, 13.666], [0.707, 5.04, 6.681], [9.38, 10.04, 11.34], [0.707, 1.94, 7.709], [4.53, 6.254, 10.791], [5.08, 1.998, 7.778], [8.562, 3.87, 16.03], [8.69, 4.847, 21.896], [6.651, 2.947, 18.099], [5.112, 7.726, 19.55], [3.439, 2.26, 23.002], [6.939, 2.261, 23.004], [9.696, 2.027, 14.602], [5.188, 6.209, 23.377], [1.75, 3.866, 17.711], [3.449, 7.887, 17.642], [5.072, 10.508, 19.648], [8.468, 10.556, 16.342], [0.128, 0.66, 15.802], [-0.065, 8.983, 21.62], [8.691, 3.404, 23.426], [3.438, 8.982, 21.617], [3.369, 5.274, 17.722], [5.14, 5.134, 19.712], [3.442, 6.261, 21.418], [8.618, 5.091, 19.78], [8.753, 7.711, 15.871], [6.933, 8.981, 21.619], [8.683, 10.095, 21.903], [6.936, 6.262, 21.418], [8.684, 0.961, 23.376], [6.908, 8.51, 17.972], [0.041, 6.362, 19.297], [5.186, 10.099, 21.906], [6.943, 3.732, 21.61], [1.688, 3.402, 23.42], [-0.107, 0.998, 19.352], [3.779, 2.681, 18.012], [5.2, 4.221, 17.631], [1.692, 10.288, 19.751], [-0.061, 6.263, 21.417], [5.191, 4.849, 21.895], [5.187, 0.964, 23.382], [-0.065, 7.506, 23.006], [8.826, 10.286, 19.774], [3.437, 7.507, 23.006], [1.236, 2.103, 16.617], [8.683, 8.65, 23.431], [1.724, 7.633, 19.587], [8.904, 8.7, 17.484], [1.742, 5.066, 19.713], [6.92, 6.736, 19.339], [-0.063, 2.259, 23.0], [1.686, 6.207, 23.373], [3.441, 3.731, 21.608], [1.687, 0.96, 23.373], [-0.065, 1.012, 21.417], [8.83, 7.513, 19.204], [5.021, 9.19, 18.074], [6.933, 7.506, 23.007], [0.286, 7.616, 17.564], [8.374, 4.02, 18.037], [1.686, 10.094, 21.901], [1.758, 8.986, 18.045], [3.446, 6.472, 19.348], [1.689, 4.683, 15.853], [9.131, 2.296, 18.657], [-0.067, 9.662, 14.309], [0.036, 10.23, 17.675], [3.444, 1.012, 21.419], [1.686, 8.65, 23.429], [3.224, 1.252, 19.356], [1.511, 2.334, 19.272], [6.934, 1.012, 21.42], [-0.061, 3.732, 21.606], [5.184, 8.653, 23.435], [1.69, 4.846, 21.895], [8.687, 6.209, 23.375], [5.189, 3.406, 23.421], [5.794, 0.208, 16.711], [7.1, 1.066, 19.135], [3.658, 1.306, 16.079], [8.734, 8.1, 13.694], [-0.106, 4.875, 17.866], [1.728, 9.569, 10.895], [-0.123, 6.098, 15.779], [1.508, 7.412, 14.616], [7.055, 1.776, 14.967], [1.847, 9.778, 15.84], [5.405, 4.058, 13.55], [3.368, 6.383, 15.621], [3.295, 10.463, 17.822], [6.766, 9.586, 14.498], [6.861, 5.55, 17.738], [1.28, 3.43, 14.093]]}, "run_times": ["melt and quench of 2 cells with the learned potential PET-MAD, 64 runs (160 atoms): 2,224 to 5,007 s each on 4 vCPUs (AMD EPYC, Intel Xeon).", "r²SCAN relaxation, 128 runs (160 atoms): 94 to 841 s each on 16 vCPUs (AMD EPYC, Intel Xeon).", "HSE06 single point, 4 runs (160 atoms): 440 to 697 s each on 16 vCPUs (AMD EPYC, Intel Xeon)."]}